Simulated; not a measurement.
{"material": "amorphous Al₆₀Hf₁₈Ti₁₄La₈ oxide", "family": "amorphous high-κ oxides", "design": {"base": "Al", "second": "Hf", "second_percent": 18, "third": "Ti", "third_percent": 14, "fourth": "La", "fourth_percent": 8, "nitrogen": 0}, "nominal_atomic_percent": {"Al": 22.56, "Hf": 6.77, "La": 3.01, "O": 62.41, "Ti": 5.26}, "method": "One cell of this glass, which learned potentials quenched from the melt and DFT then relaxed. One cell's values scatter about the glass's. Springs kept the hot anions from pairing. So fast a quench leaves more disorder than a real glass has, and the composition may really crystallise or unmix. VASP then calculated the cells in r²SCAN+rVV10 at one k-point, without spin. A cell counts as relaxed if no force is over 0.15 eV/Å. A learned potential proposes how the ions follow a strain or a field, and directions in which it slides are pinned. That can leave one cell's modulus a fifth too high. The moduli are Voigt's averages, an upper bound. Neighbours are counted within 1.32 times the cation's usual distance to its three nearest anions, and their means are over the cations. The mean bond length averages each kind of bond's median. The formation energy is from the elements' crystals and molecules, whose runs had their own cutoff and k-meshes, with no correction. The electrons' responses are plain r²SCAN's. The spectrum is of independent electrons on a finer mesh, with the empty bands raised by HSE06's shift. Tauc's line is fitted where α is 30,000 to 200,000 per cm, and no gap is given where it ends well below the cells' lowest transitions. The index is at 633 nm, from ε∞ in a finite field, with that spectrum's dispersion.", "check_against_measurements": {"summary": "Against measurements on dense films and bulk glasses of oxides and oxynitrides, this method's mean error, and its root-mean-square error in a change, were: density 1% low and 5% (45 cases); Young's modulus 18% low and 21% (29 cases); index 1% high and 3% (34 cases); dielectric constant κ 3% low and 37% (76 cases); Tauc gap 13% low and 23% (31 cases, and 1 with no value). Over amorphous materials of all sorts, they were 1% high and 2% for 50 bond lengths, and 1% high and 13% for 53 coordination numbers. No formation energy or thermal conductivity was compared.", "properties": {"density": {"bar": "met", "least_change_taken_as_resolved": "12%"}, "Young's modulus": {"bar": "missed, with an error in a change of 21% (23% among films), against a bar of 11% and 64% for predicting no change", "least_change_taken_as_resolved": "26%"}, "refractive index": {"bar": "missed, with an error in a change of 4.1% among films, against a bar of 3.5% and 19% for predicting no change", "least_change_taken_as_resolved": "7%"}, "dielectric constant κ": {"bar": "missed, with an error in a change of 37% (45% among films), against a bar of 15% and 90% for predicting no change", "least_change_taken_as_resolved": "57%"}, "Tauc gap": {"bar": "missed, with an error in a change of 23%, against a bar of 9% and 39% for predicting no change", "least_change_taken_as_resolved": "26%"}, "mean bond length": {"bar": "missed, with an error in a change of 2.7% among films, against a bar of 2% and 22% for predicting no change", "least_change_taken_as_resolved": "4%"}, "mean coordination number": {"bar": "missed, with an error in a change of 13% (15% among films), against a bar of 10% and 69% for predicting no change", "least_change_taken_as_resolved": "17%"}}}, "atoms_in_the_cell": {"Al": 23, "Hf": 6, "La": 3, "O": 63, "Ti": 6}, "density_g_per_cm3": 4.553, "youngs_modulus_gpa": 118.552, "mean_coordination": 4.947, "mean_bond_length_angstrom": 1.947, "formation_energy_ev_per_atom": -3.369, "bulk_modulus_gpa": 103.299, "shear_modulus_gpa": 45.293, "failures": [], "structure_from_the_learned_potential": {"cubic_cell_side_angstrom": 10.746, "positions_angstrom": {"Al": [[5.59, 9.563, 5.289], [6.638, 10.501, 7.652], [8.087, 4.701, 2.366], [8.256, 10.128, 4.039], [3.249, 4.574, 1.154], [7.35, 3.123, 8.565], [6.237, 9.383, 1.656], [5.938, 5.061, 0.166], [3.924, 7.375, 1.596], [0.42, 4.049, 5.229], [4.124, 1.328, 0.751], [8.193, 4.381, 5.84], [6.199, 0.484, 10.087], [2.728, 2.045, 6.457], [1.385, 6.051, 2.66], [2.68, 10.521, 4.766], [4.007, 6.291, 4.423], [2.405, 5.114, 7.058], [7.157, 6.294, 8.436], [9.837, 10.219, 6.904], [5.255, 3.708, 3.075], [5.912, 2.167, 6.061], [5.519, 0.935, 3.403]], "Hf": [[8.37, 9.121, 9.645], [6.835, 6.912, 4.461], [4.041, 3.085, 8.985], [9.177, 7.608, 1.635], [9.965, 6.61, 7.091], [0.235, 8.731, 4.264]], "La": [[1.165, 9.89, 1.033], [1.719, 2.335, 2.857], [1.756, 6.65, 9.759]], "O": [[2.7, 8.137, 0.626], [7.227, 3.158, 6.687], [8.385, 10.141, 7.807], [7.962, 6.487, 2.919], [0.035, 1.339, 10.406], [6.245, 0.432, 6.039], [8.692, 3.097, 9.909], [8.096, 4.823, 8.261], [3.019, 8.075, 8.061], [2.659, 0.166, 6.652], [7.208, 8.881, 4.853], [0.063, 8.803, 7.48], [1.493, 10.211, 3.417], [10.038, 8.465, 10.711], [7.591, 8.612, 0.774], [5.503, 6.556, 8.066], [6.377, 4.439, 1.77], [8.542, 3.015, 1.796], [4.615, 1.31, 9.798], [7.619, 6.065, 6.052], [1.655, 10.185, 9.159], [2.27, 2.23, 8.289], [2.684, 1.603, 4.712], [9.89, 4.659, 6.263], [5.394, 9.159, 7.018], [5.0, 2.025, 2.126], [8.408, 7.534, 8.341], [8.209, 1.146, 4.345], [10.34, 5.751, 9.335], [5.892, 3.873, 9.529], [4.37, 5.856, 0.591], [0.367, 7.486, 2.525], [10.153, 1.234, 2.148], [5.364, 8.019, 2.269], [8.305, 4.031, 4.068], [5.47, 5.359, 4.078], [9.256, 5.482, 1.13], [2.556, 0.838, 1.27], [1.116, 6.236, 7.36], [9.308, 9.165, 2.922], [10.696, 0.887, 7.437], [1.96, 8.888, 5.486], [4.432, 10.429, 4.233], [10.131, 7.259, 5.279], [3.07, 4.888, 8.667], [3.535, 4.086, 2.798], [4.415, 2.584, 6.937], [8.019, 0.452, 10.741], [4.946, 7.736, 5.059], [10.679, 2.532, 4.505], [0.921, 4.866, 3.791], [7.251, 6.036, 10.257], [5.689, 2.481, 4.355], [3.502, 6.038, 6.07], [6.775, 10.484, 2.953], [9.728, 10.029, 5.197], [1.871, 3.688, 6.186], [1.679, 5.319, 1.074], [3.437, 3.158, 0.204], [6.766, 1.405, 8.552], [6.435, 9.677, 9.269], [5.32, 10.59, 0.799], [3.008, 6.764, 3.061]], "Ti": [[9.185, 1.731, 0.539], [8.979, 4.971, 10.079], [0.975, 1.085, 8.866], [4.477, 7.537, 7.059], [9.189, 2.265, 3.488], [1.887, 9.353, 7.386]]}}, "structure_relaxed_by_dft": {"cubic_cell_side_angstrom": 10.747, "positions_angstrom": {"Al": [[5.593, 9.558, 5.285], [6.642, 10.505, 7.649], [8.087, 4.709, 2.367], [8.255, 10.123, 4.037], [3.249, 4.576, 1.151], [7.356, 3.13, 8.561], [6.235, 9.386, 1.656], [5.939, 5.063, 0.177], [3.924, 7.382, 1.597], [0.423, 4.045, 5.231], [4.123, 1.334, 0.75], [8.201, 4.382, 5.822], [6.189, 0.488, 10.083], [2.736, 2.04, 6.475], [1.379, 6.052, 2.653], [2.676, 10.514, 4.779], [4.003, 6.289, 4.422], [2.403, 5.118, 7.063], [7.149, 6.305, 8.468], [9.841, 10.185, 6.901], [5.252, 3.705, 3.085], [5.919, 2.172, 6.072], [5.516, 0.934, 3.416]], "Hf": [[8.37, 9.13, 9.643], [6.83, 6.913, 4.458], [4.05, 3.097, 8.987], [9.167, 7.602, 1.622], [9.948, 6.611, 7.092], [0.222, 8.729, 4.245]], "La": [[1.148, 9.894, 1.034], [1.738, 2.323, 2.866], [1.758, 6.668, 9.751]], "O": [[2.686, 8.137, 0.635], [7.238, 3.169, 6.686], [8.396, 10.162, 7.815], [7.948, 6.495, 2.908], [10.746, 1.297, 10.371], [6.248, 0.434, 6.034], [8.698, 3.089, 9.892], [8.095, 4.841, 8.28], [3.015, 8.08, 8.045], [2.712, 0.155, 6.673], [7.213, 8.873, 4.857], [0.049, 8.771, 7.499], [1.491, 10.217, 3.419], [10.041, 8.482, 10.706], [7.584, 8.614, 0.768], [5.499, 6.556, 8.076], [6.375, 4.428, 1.777], [8.549, 3.026, 1.782], [4.612, 1.315, 9.796], [7.645, 6.069, 6.037], [1.661, 10.174, 9.172], [2.28, 2.229, 8.303], [2.681, 1.593, 4.734], [9.892, 4.645, 6.267], [5.411, 9.149, 7.015], [4.979, 2.022, 2.142], [8.391, 7.545, 8.343], [8.225, 1.14, 4.331], [10.33, 5.787, 9.347], [5.904, 3.88, 9.535], [4.371, 5.863, 0.597], [0.354, 7.485, 2.513], [10.16, 1.244, 2.125], [5.365, 8.02, 2.279], [8.312, 4.033, 4.054], [5.47, 5.358, 4.084], [9.265, 5.474, 1.138], [2.534, 0.859, 1.233], [1.105, 6.222, 7.366], [9.297, 9.16, 2.912], [0.035, 0.818, 7.388], [1.934, 8.906, 5.493], [4.429, 10.426, 4.239], [10.158, 7.25, 5.275], [3.072, 4.892, 8.673], [3.535, 4.097, 2.799], [4.423, 2.594, 6.945], [7.99, 0.466, 0.008], [4.938, 7.74, 5.058], [10.686, 2.531, 4.493], [0.916, 4.873, 3.795], [7.258, 6.042, 10.285], [5.693, 2.485, 4.365], [3.5, 6.039, 6.07], [6.767, 10.478, 2.961], [9.716, 10.008, 5.195], [1.869, 3.683, 6.201], [1.675, 5.317, 1.069], [3.449, 3.16, 0.207], [6.761, 1.414, 8.546], [6.438, 9.684, 9.266], [5.314, 10.591, 0.799], [3.001, 6.768, 3.057]], "Ti": [[9.172, 1.733, 0.53], [8.986, 4.969, 10.084], [0.989, 1.072, 8.864], [4.479, 7.538, 7.058], [9.198, 2.265, 3.472], [1.877, 9.365, 7.386]]}}, "run_times": ["melt and quench on the learned potential PET-MAD-S 1.6 (with VASP's single points, to correct its pressure), 6 runs (101 to 104 atoms): 3,740 to 7,496 s each on 4 vCPUs (AMD EPYC, Intel Xeon).", "r²SCAN+rVV10 relaxation in VASP, 6 runs (101 to 104 atoms): 313 to 564 s each on 16 vCPUs (AMD EPYC, Intel Xeon).", "r²SCAN response to a field in VASP, 4 runs (101 to 104 atoms): 1,589 to 2,294 s each on 16 vCPUs (AMD EPYC).", "r²SCAN+rVV10 force constants in VASP, 4 runs (101 to 104 atoms): 588 to 1,061 s each on 16 vCPUs (AMD EPYC, Intel Xeon).", "r²SCAN+rVV10 elastic constants in VASP, 6 runs (101 to 104 atoms): 1,023 to 1,742 s each on 16 vCPUs (AMD EPYC).", "HSE06 levels in VASP, 4 runs (101 to 104 atoms): 195 to 281 s each on 16 vCPUs (AMD EPYC, Intel Xeon).", "r²SCAN optical spectrum in VASP, 4 runs (101 to 104 atoms): 538 to 629 s each on 16 vCPUs (AMD EPYC, Intel Xeon)."]}